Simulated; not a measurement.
{"formula": "Rb2MgNiF6", "space_group": "P4/mmm", "property": "Bader charges", "method": {"name": "r²SCAN+U (U = 2.4 eV on Ni), with Bader's analysis of the density", "program": "our DFT code", "known_error": "In our tests on over 100 crystals, our DFT code's and VASP's mean charges of an element differed by 0.01 e in the median, and by about 0.3 e at most, in perchlorates, where our DFT code's match a calculation with all the electrons."}, "notes": ["Sites are numbered by element in the order of the structure's list, and are given only where an element's atoms differ by 0.05 e or more.", "A Bader charge is not an oxidation state: in a salt it's usually smaller, and in an alloy it also counts how the atoms share the space.", "Our own script averages the atoms' charges, and gives any maximum of the density on a bond between two like atoms of a non-metal or metalloid to those atoms.", "The remaining notes are on the crystal's structure and ground state.", "In our tests on five chlorides and bromides, the gap in r²SCAN with a U was up to 1.5 eV too narrow. We have tested no fluoride, whose gap may be several eV too narrow.", "r²SCAN+U can choose the wrong magnetic order, or give one to a crystal that really has none."], "values": {"mean_charges_e": {"Rb": 0.9, "Mg": 1.8, "Ni": 1.5, "F": -0.85}, "charges_of_unlike_sites_e": {"F1": -0.9, "F2": -0.8, "F3": -0.85}, "mean_basin_volumes_Å3": {"Rb": 20.9, "Mg": 4.6, "Ni": 8.8, "F": 13.2}}, "structure": {"cell": {"a": 5.749, "c": 4.072}, "sites": [["Rb", "2e", 0, 0.5, 0.5], ["Mg", "1a", 0, 0, 0], ["Ni", "1c", 0.5, 0.5, 0], ["F", "1b", 0, 0, 0.5], ["F", "1d", 0.5, 0.5, 0.5], ["F", "4j", 0.2486, 0.2486, 0]], "relaxed_in": "r²SCAN+U (U = 2.4 eV on Ni)", "starting_structure": "a calculated one, made by putting other elements into a structure from the Materials Project or the Crystallography Open Database and relaxing it with the learned potential PET-OMat"}, "ground_state": {"method": "r²SCAN+U", "program": "our DFT code", "energy_above_hull_meV_per_atom": 1, "magnetic_order": "antiferromagnetic"}, "run_times": {"this_property": ["Our DFT code, r²SCAN+U single point with Bader charges (20 atoms, 192 k-points, spin-polarised): 12 s on 16 vCPUs (AMD EPYC)."]}}